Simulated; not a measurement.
{"formula": "NbO2", "space_group": "I4_1/a", "property": "a dopant's or impurity's charge states, levels and formation energy", "of": {"defect": "interstitial Cr"}, "series": ["Guests between the atoms in NbO2 (I4_1/a)", "Cr between the atoms in different crystals"], "results": {"r²SCAN": {"method": {"name": "r²SCAN supercell at one k-point, searched from several starting structures in PBEsol, corrected for its size, and set against HSE06's band edges", "program": "VASP 6.6.1 for the supercells and the alignment of the band edges, and our DFT code for the host's permittivities, gap in HSE06 and competing phases, with our own scripts for the search, the relaxations and the size correction", "known_error": "As it's run here, against 10 measured levels of interstitials (all in Si or Ge), this method was 0.08 eV off on average, or 7% of the gap (18% at worst), where guessing mid-gap is 27% off. Any that it didn't find in the gap (2) count as at its edge. That passed our mark. The tests of the method as it's run here weren't blind: the calculation, and our rules for which values count, were refined after results on those cases had been seen, though nothing was fitted to them. Formation energies were checked only for 8 interstitial 3d metals in Si, and were 0.43 eV (16%) from measured ones on average, and mostly too low.", "formation_energies": "They are VASP's, and aren't shifted to our DFT code's, since no repeat in that code gave one. Only one of the host's elements is set by our DFT code's formation energy of the host. VASP's PAW files here are lighter, and on 247 binary compounds such files' formation energies differed from our DFT code's by 2% on average, but by up to 0.6 eV an ion in oxides."}, "values": {"stable_charges": null, "transition_levels": null, "formation_energy_with_fermi_level_at_valence_band_top_eV": null, "formation_energy_with_fermi_level_in_mid_gap_eV": null}}, "HSE06": {"method": {"name": "HSE06 supercell at one k-point, with the atoms relaxed from where r²SCAN left them after a search in PBEsol, and corrected for its size", "program": "Our DFT code, after the semilocal runs in VASP 6.6.1, with our own scripts for the search, the relaxations and the size correction", "known_error": "As it's run here, against 9 measured levels of interstitials (all in Si or Ge), this method was 0.13 eV off on average, or 12% of the gap (28% at worst), where guessing mid-gap is 26% off. Any that it didn't find in the gap (2) count as at its edge. That missed our pass mark, since it lacked over a fifth of the levels. It gave no value for 1 more. The tests of the method as it's run here weren't blind: the calculation, and our rules for which values count, were refined after results on those cases had been seen, though nothing was fitted to them."}, "values": {"stable_charges": null, "transition_levels": null}}, "DD-RSH-CAM": {"method": {"name": "DD-RSH-CAM supercell at one k-point, with the atoms relaxed from where r²SCAN left them after a search in PBEsol, and corrected for its size", "program": "Our DFT code, after the semilocal runs in VASP 6.6.1, with our own scripts for the search, the relaxations and the size correction", "known_error": "As it's run here, against 9 measured levels of interstitials (all in Si or Ge), this method was 0.23 eV off on average, or 20% of the gap (54% at worst), and mostly too high, where guessing mid-gap is 26% off. Any that it didn't find in the gap (2) count as at its edge. That missed our pass mark, since it lacked over a fifth of the levels. It gave no value for 1 more. The tests of the method as it's run here weren't blind: the calculation, and our rules for which values count, were refined after results on those cases had been seen, though nothing was fitted to them."}, "values": {"stable_charges": null, "transition_levels": null}}}, "explaining_quantities": {"about": "These are for the first supercell, and the charges that came out stable, except those whose energy is only an estimate. Each functional relaxes from the last one's structure, and stops once it's predicted to gain under 8 meV more (16 in r²SCAN, after its first step), so distances may be a few hundredths of an Å off its own minimum, or still the last one's. One k-point can split bonds that should be equal, by as much as 6% for a soft centre in a narrow gap, and so a splitting of that size doesn't show a real distortion. A guest's move off its site may be false too. Orbitals are Kohn–Sham ones at the supercell's one k-point, which misses the band edges, and count from that functional's own valence-band top with no correction for the cell's charge, so they aren't transition levels. The nearest atoms needn't all be bonded.", "host_band_edges_on_r²SCAN's_structure_with_the_mean_potentials_aligned": {"r²SCAN": {"valence_band_top_eV": 0.0, "conduction_band_bottom_eV": 0.7}, "HSE06": {"valence_band_top_eV": -0.5, "conduction_band_bottom_eV": 1.0}}, "r²SCAN": {"moments_and_shares": "within VASP's atomic spheres", "by_charge": {"+6": {"is_settled": false, "nearest_atoms_Å": {"O": [1.96, 2.01, 2.03, 2.05, 2.09, 2.1]}, "largest_move_of_a_host_atom_Å": 0.5, "the_cell's_moment_μB": 0, "highest_filled_orbital": {"eV": 0.3, "percent_on_the_guest": 3}, "lowest_empty_orbital": {"eV": 0.7, "percent_on_the_guest": 1}}, "+5": {"is_settled": false, "nearest_atoms_Å": {"O": [1.96, 1.99, 1.99, 2.0, 2.08, 2.09]}, "the_cell's_moment_μB": 1, "moment_on_the_guest_μB": 1.46, "highest_filled_orbital": {"eV": 0.2, "percent_on_the_guest": 2}, "lowest_empty_orbital": {"eV": 0.73, "percent_on_the_guest": 2}}, "+1": {"is_settled": false, "nearest_atoms_Å": {"O": [2.0, 2.0, 2.05, 2.06, 2.06, 2.07]}, "largest_move_of_a_host_atom_Å": 0.47, "the_cell's_moment_μB": 1, "moment_on_the_guest_μB": 1.35, "highest_filled_orbital": {"eV": 0.16, "percent_on_the_guest": 2}, "lowest_empty_orbital": {"eV": 0.7, "percent_on_the_guest": 0}}}}, "HSE06": {"moments_and_shares": "Hirshfeld's and Voronoi's, in our DFT code", "by_charge": {"+6": {"is_settled": false, "nearest_atoms_Å": {"O": [1.95, 2.0, 2.0, 2.02, 2.1, 2.11]}, "largest_move_of_a_host_atom_Å": 0.5, "the_cell's_moment_μB": 0, "moment_on_the_guest_μB": 1.91, "highest_filled_orbital": {"eV": 0.49, "percent_on_the_guest": 2}, "lowest_empty_orbital": {"eV": 1.5, "percent_on_the_guest": 0}}, "+4": {"is_settled": false, "nearest_atoms_Å": {"O": [1.95, 1.98, 2.0, 2.0, 2.08, 2.09]}, "largest_move_of_a_host_atom_Å": 0.52, "the_cell's_moment_μB": 0, "moment_on_the_guest_μB": 1.97, "highest_filled_orbital": {"percent_on_the_guest": 1}, "lowest_empty_orbital": {"eV": 1.62, "percent_on_the_guest": 1}}, "+3": {"is_settled": false, "nearest_atoms_Å": {"O": [1.97, 2.0, 2.02, 2.02, 2.1, 2.1]}, "largest_move_of_a_host_atom_Å": 0.51, "the_cell's_moment_μB": 1, "moment_on_the_guest_μB": 1.68, "highest_filled_orbital": {"percent_on_the_guest": 4}, "lowest_empty_orbital": {"eV": 1.65, "percent_on_the_guest": 1}}, "+1": {"is_settled": false, "nearest_atoms_Å": {"O": [2.0, 2.0, 2.06, 2.07, 2.07, 2.08]}, "the_cell's_moment_μB": 1, "moment_on_the_guest_μB": 1.47, "highest_filled_orbital": {"percent_on_the_guest": 2}, "lowest_empty_orbital": {"eV": 1.47, "percent_on_the_guest": 1}}, "0": {"is_settled": false, "nearest_atoms_Å": {"O": [1.94, 1.98, 1.99, 1.99, 2.09, 2.11]}, "largest_move_of_a_host_atom_Å": 0.5, "the_cell's_moment_μB": 0, "moment_on_the_guest_μB": 1.94, "highest_filled_orbital": {"eV": 0.88, "percent_on_the_guest": 0}, "lowest_empty_orbital": {"eV": 1.61, "percent_on_the_guest": 2}}}}, "DD-RSH-CAM": {"moments_and_shares": "Hirshfeld's and Voronoi's, in our DFT code", "by_charge": {"+6": {"is_settled": false, "nearest_atoms_Å": {"O": [1.92, 1.93, 1.98, 2.01, 2.06, 2.07]}, "largest_move_of_a_host_atom_Å": 0.47, "the_cell's_moment_μB": 0, "moment_on_the_guest_μB": 2.48, "highest_filled_orbital": {"eV": 0.49, "percent_on_the_guest": 2}, "lowest_empty_orbital": {"eV": 1.51, "percent_on_the_guest": 0}}, "+5": {"is_settled": false, "nearest_atoms_Å": {"O": [1.92, 1.93, 2.0, 2.02, 2.04, 2.05]}, "largest_move_of_a_host_atom_Å": 0.47, "the_cell's_moment_μB": 1, "moment_on_the_guest_μB": -2.52, "highest_filled_orbital": {"percent_on_the_guest": 2}, "lowest_empty_orbital": {"eV": 1.64, "percent_on_the_guest": 1}}, "+4": {"is_settled": false, "nearest_atoms_Å": {"O": [1.93, 1.93, 1.99, 2.01, 2.05, 2.06]}, "largest_move_of_a_host_atom_Å": 0.5, "the_cell's_moment_μB": 0, "moment_on_the_guest_μB": 2.49, "highest_filled_orbital": {"percent_on_the_guest": 1}, "lowest_empty_orbital": {"eV": 1.66, "percent_on_the_guest": 0}}, "+1": {"is_settled": false, "nearest_atoms_Å": {"O": [1.92, 1.93, 2.0, 2.01, 2.05, 2.06]}, "the_cell's_moment_μB": 1, "moment_on_the_guest_μB": 2.51, "highest_filled_orbital": {"eV": 0.44, "percent_on_the_guest": 4}, "lowest_empty_orbital": {"eV": 1.61, "percent_on_the_guest": 2}}, "0": {"is_settled": false, "nearest_atoms_Å": {"O": [1.92, 1.93, 1.99, 1.99, 2.04, 2.07]}, "largest_move_of_a_host_atom_Å": 0.49, "the_cell's_moment_μB": 0, "moment_on_the_guest_μB": 2.49, "highest_filled_orbital": {"eV": 0.84, "percent_on_the_guest": 0}, "lowest_empty_orbital": {"eV": 1.65, "percent_on_the_guest": 1}}}}}, "structure": {"host": {"relaxed_in": "r²SCAN", "relaxed_by": "our DFT code", "origin_choice": 2, "cell": {"a": 13.726, "c": 5.99}, "sites": [["Nb", "16f", 0.114, 0.1244, 0.4736], ["Nb", "16f", 0.1251, 0.3845, 0.2206], ["O", "16f", 0.0127, 0.3742, 0.9898], ["O", "16f", 0.0259, 0.3757, 0.5032], ["O", "16f", 0.1251, 0.0129, 0.2573], ["O", "16f", 0.125, 0.0239, 0.7486]], "starting_structure": "a measured one from the Crystallography Open Database"}, "defect_in_r²SCAN": {"supercell_vectors_Å": [[-6.863, -6.863, -2.995], [-6.863, 6.863, -2.995], [0.0, 0.0, -11.981]], "the_16_nearest_atoms_from_the_guest_by_charge_Å": {"+6, not settled": [["O", -0.07, 1.96, -0.02], ["O", -1.37, -0.55, 1.37], ["O", -1.35, -0.59, -1.39], ["O", 0.33, -2.02, 0.04], ["O", 1.58, 0.31, -1.32], ["O", 1.57, 0.34, 1.36], ["Nb", -1.51, 1.48, 1.39], ["Nb", -1.54, 1.46, -1.41], ["Nb", 1.84, -1.7, -1.35], ["Nb", 1.9, -1.69, 1.39], ["Nb", -1.77, -2.29, -0.02], ["Nb", 2.07, 2.03, 0.03], ["O", -3.01, 1.54, 0.02], ["O", -0.2, 1.6, -2.97], ["O", -0.22, 1.65, 2.97], ["O", 0.52, -1.81, 2.96]], "+5, not settled": [["O", 0.03, 1.96, 0.01], ["O", 1.33, -0.59, -1.35], ["O", 1.34, -0.56, 1.36], ["O", -0.45, -1.95, 0.02], ["O", -1.58, 0.27, 1.33], ["O", -1.59, 0.26, -1.33], ["Nb", 1.51, 1.51, 1.41], ["Nb", 1.53, 1.53, -1.41], ["Nb", -2.1, 1.97, 0.0], ["Nb", 1.7, -2.33, 0.02], ["Nb", -1.97, -1.77, -1.41], ["Nb", -1.95, -1.74, 1.51], ["O", 0.21, 1.52, -2.97], ["O", 2.98, 1.56, 0.02], ["O", 0.18, 1.63, 2.98], ["O", -0.58, -1.87, -2.92]], "+1, not settled": [["O", -0.17, 1.99, -0.03], ["O", 0.19, -1.99, 0.03], ["O", -1.48, -0.42, 1.35], ["O", 1.5, 0.41, -1.35], ["O", -1.46, -0.44, -1.38], ["O", 1.48, 0.43, 1.38], ["Nb", -1.7, 1.62, 1.35], ["Nb", -1.72, 1.59, -1.38], ["Nb", 1.73, -1.63, -1.35], ["Nb", 1.74, -1.6, 1.39], ["Nb", -1.91, -2.14, -0.03], ["Nb", 1.93, 2.12, 0.03], ["O", -0.35, 1.71, 2.96], ["O", 0.38, -1.72, -2.96], ["O", -0.33, 1.69, -3.0], ["O", 0.36, -1.7, 3.0]]}}}, "notes": {"on all the methods": ["Charges from +6 to 0 were calculated, in a supercell of 96 atoms whose images lie 10.2 Å apart. There, at one mean-value k-point, away from Γ, VASP relaxed 97 defect structures with PBEsol, and then, with r²SCAN, the best at each charge that the defect held. A relaxation stops, often at its first step in the second functional, once it is predicted to gain under 4 meV more in the first or 8 meV in the second (16 after its first step), and that gain is counted. One that runs out of steps may have up to 50 meV left. The size correction (after Kumagai and Oba) uses a static permittivity of 22 to 36 by axis.", "Only its likeliest places were calculated, so a lower one may have been missed.", "A guest that takes a host atom's site, and leaves that atom between the others, can count as this defect too, but the search often misses such forms. The values aren't compared with those of the two as separate defects, which may cost less.", "Only the nearest neighbours are listed, so longer bonds may be left out.", "Every value leaves out spin–orbit coupling, which in r²SCAN hardly changes the host's gap.", "The host was relaxed with its symmetry kept. On a coarser k-mesh that both codes took, VASP's gap with the supercell's PAW files differs from our DFT code's in HSE06 by −0.031 eV (−2.1%).", "DD-RSH-CAM's share of exact exchange comes from the electronic permittivity in r²SCAN, and wasn't made self-consistent. Fitted to the screening in the random-phase approximation on r²SCAN's bands, its inverse range is 1.37 Å⁻¹.", "The search can miss a lower structure. In the quickest 59 settled defects of a random sample, twelve further random starting structures at each charge that they held lowered the least energy at some Fermi level by over 0.1 eV in 8, in r²SCAN's first supercell, and by up to 1.3 eV (26% of that gap). This record's search had no such random structures.", "These energies are the first supercell's alone, at one k-point. ", "To scale any error here, 0.1 eV is 6.7% of this crystal's gap in HSE06. The tests and other runs of ours that the methods' notes cite mostly used earlier builds of the programs."], "on r²SCAN": ["The band edges are HSE06's, by our DFT code, 1.5 eV apart, with the top placed by VASP. Aligned by the mean electrostatic potential, HSE06's valence-band top lies 0.50 eV below r²SCAN's, and its conduction-band bottom 0.31 eV above r²SCAN's, whose gap is 0.70 eV with the supercell's settings. Unless it is said below, a deep level stays put while those edges move, so its depth changes by that edge's shift.", "The defect's levels aren't settled, since the perfect crystal itself gains by the distortion that the defect sets off.", "What follows is what came out all the same, and none of it is settled. Started from the distortion around one of the defect's states, the perfect supercell falls by 0.73 eV in PBEsol, and each state's energy may hold a gain of that kind. As the Fermi level rises through the gap, the defect's charge goes from +6 to +5, then +1, then 0. (+6/+5) lies 0.66 eV above the valence-band top and 0.84 eV below the conduction-band bottom. (+5/+1) lies 0.75 eV above the valence-band top and 0.75 eV below the conduction-band bottom. It takes more than one electron at once (negative U), and there the charge +4 lies 0.06 eV higher, +3 lies 0.15 eV higher and +2 lies 0.24 eV higher. (+1/0) isn't settled: at a charge of 0, a further electron may well be held like the one before it, but this method can't show by how much. It isn't known whether the defect can turn negative.", "At a charge of +5, with one unpaired electron and 69% of the atoms' spin on one Cr and two Nb, it has 6 O at 1.96 to 2.09 Å. At a charge of +6, it has 6 O at 1.96 to 2.10 Å. At a charge of +1, with one unpaired electron and 71% of the atoms' spin on one Cr, it has 6 O at 2.00 to 2.07 Å.", "Formation energy, not settled: 0.87 eV with the Fermi level in mid-gap (−3.53 eV at the valence-band top and 1.54 eV or less at the conduction-band bottom), under the conditions of growth that favour the defect most, with a chemical potential, counted from the element at 0 K, of −0.41 eV for Cr, in equilibrium with solid Cr₂O₃ from the Materials Project and solid Nb₂O₃ (structure by analogy). Where the energy is below zero, the defect would form until it had moved the Fermi level.", "At a charge of +4 the defect can capture a hole from the valence-band top, which frees 0.80 eV. Its luminescence isn't settled, since with the atoms held the charge of +5 didn't stay on the defect, so these numbers are only for information. The atoms then move, by 2.2 amu^½ Å in mass-weighted distance, and give 0.50 eV to phonons, so the emission peaks at 0.30 eV. Of that relaxation, 0.03 eV is the correction for the cell's size, mostly for the ions' polarisation beyond it. The motion and its forces are only those within the cell. By the forces that set off that motion, the phonons' mean energy is 21 meV, and so the Huang–Rhys factor is 23. That makes the band 0.24 eV wide at half its height in the cold, and 0.39 eV at 300 K. The two states' parabolas cross 0.05 eV up, which is the classical barrier to capture without light. Any error in HSE06's gap passes into these energies. This capture is at the level (+5/+4), 0.80 eV above the valence-band top and 0.70 eV below the conduction-band bottom. That isn't among the levels above, since the state at a charge of +4 misses being stable by 0.06 eV where it comes nearest. In that state, it has 6 O at 1.94 to 2.10 Å.", "Where Cr has a partly filled d or f shell, its levels are less sure, since r²SCAN misplaces such a shell. At a charge of +6 the correction for the cell's size is 1.8 eV. It takes the charge as a point, and hasn't been tested here at so high a charge, so what rests on that state is less sure than usual.", "These further numbers aren't settled. By r²SCAN's own states, at +6, +5, +4, +3, +2, +1 and 0, (+1/0) lies 0.84 eV inside the conduction band. A carrier in a wide orbital is counted from its band edge there, and moves with it from r²SCAN to HSE06. The energy of so spread an electron depends on the cell. At its one k-point, the perfect crystal's lowest empty level lies 0.05 eV above the conduction-band bottom.", "The chemical potentials rest on energies at 0 K in r²SCAN, by our DFT code, of the elements, the host and any competing phases, each relaxed within its symmetry and searched for lower magnetic states in small cells. Those phases were picked from lists of known and predicted crystals by earlier calculations and learned potentials' estimates, so one may have been missed. Unmeasured cells that seem to be only the host with a little of the guest weren't counted.", "The potentials depend on a compound of which our lists have no measured structure. If it isn't really so stable, the defect would usually cost less.", "By these energies, which may misrank them, this crystal lies at least 3 meV per atom above another form of its formula. Competing phases that are at least four fifths that formula were raised by as much for that part of their atoms, or that difference would count many times over."], "on HSE06": ["The defect's levels aren't settled, since the perfect crystal itself gains by the distortion that the defect sets off. What follows is what came out all the same, and none of it is settled. Started from the distortion around one of the defect's states, the perfect supercell falls by 0.73 eV in PBEsol, and each state's energy may hold a gain of that kind.", "Our DFT code then relaxed the perfect cell and nine of the defect's structures in HSE06, on the same lattice. The perfect cell's atoms moved by up to 0.03 Å, which gained 0.30 eV, and the defect's structures were given the same moves beforehand. The valence-band top and the gap of 1.50 eV are HSE06's by our DFT code for the crystal's own cell, whose atoms were relaxed likewise, but on a k-mesh and with its symmetry kept. That hardly changed the gap.", "At each structure's end our DFT code searched for a lower electronic state, with the net spin free. The atoms were held in that search, so it can miss a state that is lower only once they have moved. At a charge of +6 the state that counts is that search's, with opposed moments and no net spin, and lies 0.62 eV below the state with no net spin from which the search began, which is part of its gain on relaxing. At a charge of +4 the state that counts is that search's, with opposed moments and no net spin, and lies 0.61 eV below the state with no net spin from which the search began, which is part of its gain on relaxing. At a charge of +2 the state that counts is that search's, with opposed moments and no net spin, and lies 0.63 eV below the state with no net spin from which the search began, which is part of its gain on relaxing. At a charge of 0 the state that counts is that search's, with opposed moments and no net spin, and lies 0.76 eV below the state with no net spin from which the search began, which is part of its gain on relaxing.", "As the Fermi level rises through the gap, the defect's charge goes from +6 to +4, then +3, then +1, then 0. (+6/+4) lies 0.74 eV above the valence-band top and 0.76 eV below the conduction-band bottom. It takes more than one electron at once (negative U), and there the charge +5 lies 0.12 eV higher. (+4/+3) lies 0.79 eV above the valence-band top and 0.71 eV below the conduction-band bottom. (+3/+1) lies 0.96 eV above the valence-band top and 0.54 eV below the conduction-band bottom. It takes more than one electron at once (negative U), and there the charge +2 lies 0.23 eV higher. (+1/0) lies 1.34 eV above the valence-band top and 0.16 eV below the conduction-band bottom.", "Counting from the valence-band top, the study from r²SCAN's energies, in the same gap, has (+6/+5) at 0.66 eV; (+5/+1) at 0.75 eV; (+1/0) not settled.", "At a charge of +4, it has 6 O at 1.95 to 2.09 Å. At a charge of +3, with one unpaired electron and 68% of the atoms' spin on one Cr, it has 6 O at 1.97 to 2.10 Å. At a charge of +6, it has 6 O at 1.95 to 2.11 Å. At a charge of +1, with one unpaired electron and 72% of the atoms' spin on one Cr, it has 6 O at 2.00 to 2.08 Å. At a charge of 0, it has 6 O at 1.94 to 2.11 Å.", "The defect's own relaxation in HSE06 gained 1.43 eV at +6, 0.77 eV at +5, 1.36 eV at +4, 0.77 eV at +3, 1.45 eV at +2, 0.85 eV at +1 and 2.28 eV at 0. At a charge of 0 a carrier has a wide orbital, which in so small a cell gains up to 0.12 eV too much by exchange with itself, so it may be bound that much less.", "At a charge of +2 the defect can capture an electron from the conduction-band bottom, which frees 0.78 eV. Its luminescence isn't settled, since its levels aren't, so these numbers are only for information. The atoms then move, by 3.5 amu^½ Å in mass-weighted distance, and give 0.63 eV to phonons, so the emission peaks at 0.14 eV. Of that relaxation, 0.10 eV is the correction for the cell's size, mostly for the ions' polarisation beyond it. The motion and its forces are only those within the cell. By the forces that set off that motion, the phonons' mean energy is 46 meV, and so the Huang–Rhys factor is 14. That makes the band 0.40 eV wide at half its height in the cold, and 0.48 eV at 300 K. The two states' parabolas cross 0.01 eV up, which is the classical barrier to capture without light. Any error in HSE06's gap passes into these energies. This capture is at the level (+2/+1), 0.72 eV above the valence-band top and 0.78 eV below the conduction-band bottom. That isn't among the levels above, since the state at a charge of +2 misses being stable by 0.23 eV where it comes nearest. In that state, it has 6 O at 1.95 to 2.10 Å.", "Where Cr has a partly filled d or f shell, its levels are less sure, since its starting structures and spins come from semilocal functionals, and a hybrid too can misplace such a shell. No run was made at a negative charge, since the search stops where PBEsol shows no level of the defect's own for more electrons, so such a state isn't ruled out. At a charge of +6 the correction for the cell's size is 0.7 eV. It takes the charge as a point, and hasn't been tested here at so high a charge, so what rests on that state is less sure than usual."], "on DD-RSH-CAM": ["The defect's levels aren't settled, since the perfect crystal itself gains by the distortion that the defect sets off. What follows is what came out all the same, and none of it is settled. Started from the distortion around one of the defect's states, the perfect supercell falls by 0.73 eV in PBEsol, and each state's energy may hold a gain of that kind.", "Our DFT code then relaxed the perfect cell and nine of the defect's structures in DD-RSH-CAM, on the same lattice. The perfect cell's atoms moved by up to 0.04 Å, which gained 0.40 eV, and the defect's structures were given the same moves beforehand. The valence-band top and the gap of 1.53 eV are DD-RSH-CAM's by our DFT code for the crystal's own cell, whose atoms were relaxed likewise, but on a k-mesh and with its symmetry kept. That narrowed the gap by 0.02 eV. DD-RSH-CAM's share of exact exchange falls from 100% at short range to 10% at long range, which is the inverse of the crystal's electronic permittivity, and is half way between at 0.3 Å. Where a band edge is made of d levels whose shell isn't full, DD-RSH-CAM's gap can be far too wide: by 1 to 3 eV in the monoxides from MnO to NiO (Liu et al., 2020, J. Phys.: Condens. Matter 32, 015502). In our tests it is 0.7 eV too wide in TiO₂, whose shell is empty, and in LiCoO₂, whose cobalt has no moment, it is 6.5 eV where HSE06 gives 4.2.", "At each structure's end our DFT code searched for a lower electronic state, with the net spin free. The atoms were held in that search, so it can miss a state that is lower only once they have moved. At a charge of +6 the state that counts is that search's, with opposed moments and no net spin, and lies 1.80 eV below the state with no net spin from which the search began, which is part of its gain on relaxing. At a charge of +4 the state that counts is that search's, with opposed moments and no net spin, and lies 1.80 eV below the state with no net spin from which the search began, which is part of its gain on relaxing. At a charge of +2 the state that counts is that search's, with opposed moments and no net spin, and lies 1.82 eV below the state with no net spin from which the search began, which is part of its gain on relaxing. At a charge of 0 the state that counts is that search's, with opposed moments and no net spin, and lies 1.90 eV below the state with no net spin from which the search began, which is part of its gain on relaxing.", "As the Fermi level rises through the gap, the defect's charge goes from +6 to +5, then +4, then +1, then 0. (+6/+5) lies 0.62 eV above the valence-band top and 0.91 eV below the conduction-band bottom. (+5/+4) lies 0.76 eV above the valence-band top and 0.77 eV below the conduction-band bottom. (+4/+1) lies 0.94 eV above the valence-band top and 0.59 eV below the conduction-band bottom. It takes more than one electron at once (negative U), and there the charge +3 lies 0.07 eV higher and +2 lies 0.17 eV higher. (+1/0) lies 1.24 eV above the valence-band top and 0.29 eV below the conduction-band bottom.", "Counting from the valence-band top, the study from r²SCAN's energies, in HSE06's gap of 1.5 eV, has (+6/+5) at 0.66 eV; (+5/+1) at 0.75 eV; (+1/0) not settled. That puts (+6/+5) 0.84 eV and (+5/+1) 0.75 eV below HSE06's conduction-band bottom.", "At a charge of +4, it has 6 O at 1.93 to 2.06 Å. At a charge of +5, with one unpaired electron and 58% of the atoms' spin on one Cr and one Nb, it has 6 O at 1.92 to 2.05 Å. At a charge of +6, it has 6 O at 1.92 to 2.07 Å. At a charge of +1, with one unpaired electron and 59% of the atoms' spin on one Cr, it has 6 O at 1.92 to 2.06 Å. At a charge of 0, it has 6 O at 1.92 to 2.07 Å.", "The defect's own relaxation in DD-RSH-CAM gained 2.72 eV at +6, 1.24 eV at +5, 2.72 eV at +4, 1.17 eV at +3, 2.80 eV at +2, 1.38 eV at +1 and 3.45 eV at 0. At a charge of 0 a carrier has a wide orbital, which in so small a cell gains up to 0.18 eV too much by exchange with itself, so it may be bound that much less.", "At a charge of +5 the defect can capture an electron from the conduction-band bottom, which frees 0.77 eV. Its luminescence isn't settled, since with the atoms held the charge of +4 didn't stay on the defect, so these numbers are only for information. The atoms then move, by 2.1 amu^½ Å in mass-weighted distance, and give 0.46 eV to phonons, so the emission peaks at 0.31 eV. Of that relaxation, 0.11 eV is the correction for the cell's size, mostly for the ions' polarisation beyond it. The motion and its forces are only those within the cell. By the forces that set off that motion, the phonons' mean energy is 27 meV, and so the Huang–Rhys factor is 17. That makes the band 0.26 eV wide at half its height in the cold, and 0.38 eV at 300 K. The two states' parabolas cross 0.05 eV up, which is the classical barrier to capture without light. Any error in DD-RSH-CAM's gap passes into these energies.", "Where Cr has a partly filled d or f shell, its levels are less sure, since its starting structures and spins come from semilocal functionals, and a hybrid too can misplace such a shell. No run was made at a negative charge, since the search stops where PBEsol shows no level of the defect's own for more electrons, so such a state isn't ruled out. At a charge of +6 the correction for the cell's size is 0.8 eV. It takes the charge as a point, and hasn't been tested here at so high a charge, so what rests on that state is less sure than usual."]}, "run_times": ["HSE06 single point, with a search for lower states, in our DFT code (96 atoms): 24 s on one H100.", "HSE06 relaxation, with a search for lower states, in our DFT code (96 atoms): 22 s on one H200.", "HSE06 band edges of the host in our DFT code (48 atoms): 78 s on 16 vCPUs (AMD EPYC).", "HSE06 relaxation of the host's own cell in our DFT code (48 atoms): 531 s on 8 vCPUs (AMD EPYC).", "HSE06 band edges of the host in our DFT code (48 atoms): 174 s on 8 vCPUs (AMD EPYC).", "HSE06 relaxation, with a search for lower states, in our DFT code, 10 runs (96 to 97 atoms): 2,669 to 20,305 s each on 8 vCPUs (AMD EPYC, Intel Xeon).", "DD-RSH-CAM single point, with a search for lower states, in our DFT code, 2 runs (96 to 97 atoms): 1,135 to 6,173 s each on 8 vCPUs (AMD EPYC, Intel Xeon).", "DD-RSH-CAM relaxation, with a search for lower states, in our DFT code, 11 runs (96 to 97 atoms): 818 to 30,697 s each on 8 vCPUs (AMD EPYC, Intel Xeon).", "DD-RSH-CAM band edges of the host in our DFT code (48 atoms): 197 s on 16 vCPUs (AMD EPYC).", "DD-RSH-CAM relaxation of the host's own cell in our DFT code (48 atoms): 778 s on 8 vCPUs (AMD EPYC).", "DD-RSH-CAM band edges of the host in our DFT code (48 atoms): 281 s on 8 vCPUs (AMD EPYC).", "HSE06 single point, with a search for lower states, in our DFT code (97 atoms): 2,030 s on 8 vCPUs (AMD EPYC)."]}